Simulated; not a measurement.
{"formula": "SrCaLa2Te4", "space_group": "P2/m", "property": "optical response and colour of a metal", "method": {"name": "r²SCAN+rVV10", "program": "dft", "known_error": "In our tests on 21 metals, its reflectance near 633 nm missed the measured one by 4 percentage points in the median, but by 19 to 28 in copper, TiN and AuAl₂, and in an earlier test by 38 in VN."}, "notes": ["The spectrum is that of independent particles, without local fields or spin–orbit coupling. The free electrons' damping isn't calculated, but taken as 0.1 eV. The transitions between bands are smeared by 0.1 eV, and their lifetimes, which would smooth peaks and dips, are left out.", "A reflectance is a flat surface's at normal incidence, and the colour is that of its mirror reflection in daylight. They and ε are means over polarisations. The film is free-standing and has that mean ε, and the sunlight is AM1.5G. The sphere is far smaller than the wavelength, and a value for a range is a mean over photon energy. The dip is the lowest clear local minimum from 390 to 750 nm, and its place is only rough.", "r²SCAN+rVV10 misplaces the f levels of La, so the transitions from or to them are unreliable.", "The lowest plasmon is taken as the first energy at which ε₁ rises through zero with an ε₂ under 2, or under 5 if that zero is sharp. The strongest peak of energy loss can lie far higher."], "values": {"unscreened_plasma_energy_of_free_electrons_eV": 3.52, "least_unscreened_plasma_energy_over_polarisations_eV": 3.04, "polarisation_of_plasmon_and_onset": "in the direction in which the crystal conducts best", "lowest_plasmon_eV": 1.32, "interband_onset_eV": null, "width_of_clear_window_above_plasmon_eV": 0.0, "reflectance_percent": {"450 nm": 21, "550 nm": 13, "633 nm": 12, "650 nm": 13}, "permittivity_at_633_nm": {"ε1": 3.1, "ε2": 2.1}, "dip_in_reflectance": {"wavelength_nm": 600, "reflectance_percent": 12}, "interband_ε2": {"0.5 eV": 1.6, "0.75 eV": 6.7, "1 eV": 1.8, "1.25 eV": 1.5, "1.5 eV": 2.7, "2 eV": 1.9, "3 eV": 3.1, "5 eV": 7.6}, "colour_CIELAB": {"L*": 43, "a*": 5, "b*": -16, "C*": 17}, "sunlight_absorbed_by_an_opaque_piece_percent": 68, "daylight_through_a_10_nm_film_percent": 82, "width_of_hyperbolic_range_eV": 0.0, "absorption_of_a_small_sphere_in_water_um2_per_um3": {"400 to 700 nm": 6.5, "700 to 1350 nm": 22}, "mean_interband_ε2_from_800_to_2500_nm": 3.2}, "structure": {"cell": {"a": 7.866, "b": 4.539, "c": 8.034, "beta": 109.02}, "sites": [["Sr", "1a", 0, 0, 0], ["Ca", "1e", 0.5, 0.5, 0], ["La", "1f", 0, 0.5, 0.5], ["La", "1g", 0.5, 0, 0.5], ["Te", "2m", 0.2575, 0, 0.756], ["Te", "2n", 0.255, 0.5, 0.2483]], "relaxed_in": "r²SCAN+rVV10", "starting_structure": "a calculated one from the Alexandria database"}, "ground_state": {"method": "r²SCAN+rVV10", "program": "dft", "energy_above_hull_meV_per_atom": 46, "magnetic_order": "none"}, "notes_on_the_results": {"notes": ["The free electrons' plasma energy is 3.52 eV (3.7 along a, 3.7 along b and 3.0 perpendicular to the ab plane). The plasmon is given for light polarised in the direction in which the crystal conducts best. With the transitions between bands, the lowest plasmon lies at 1.32 eV, where that polarisation's ε₁ rises through zero and ε₂, with the free electrons' part, is 2.2. With such a loss a zero counts only if its width is under a fifth of its energy, and this one's width is 0.25 eV, which depends on the assumed damping.", "Up to 8 eV, the mean ε₂ of the transitions between bands has local peaks of 8.4 at 0.7 eV, 2.7 at 1.6 eV, 8.5 at 4.5 eV and 9.6 at 5.7 eV. For light polarised in the direction in which the crystal conducts best, the ε₂ of the transitions between bands is already over 1 at 0.3 eV, the lowest energy that is looked at, so no onset is given. But it falls under 1 higher up. Counting only energies below 5 eV, it stays there longest from 2.23 eV, and that stretch ends at 2.72 eV. It is over 1 at the plasmon, so no clear window, in which it would stay under 1, opens there.", "At 633 nm, depending on the polarisation, the reflectance runs from 9 to 19%, a contrast of 9 points by the unrounded values.", "Between 0.5 and 5 eV, a small sphere of it in water absorbs with its most prominent peak at 1.15 eV, where its cross-section for each volume is 55 μm² per μm³ and ε is −3.4 + 1.9i for the polarisation that absorbs most. The sphere's plasmon needs ε₁ near −3.5 and a small ε₂.", "From 5.99 eV to 6.10 eV, ε₁ is negative for one polarisation and positive for another, and that is the widest of several such stretches. But to count as hyperbolic it has to be larger in size than ε₂ in both, and no such range is 0.05 eV wide. Within that stretch it comes nearest at 6.04 eV, where ε is −0.47 + 9.7i at 4° from c and 0.35 + 8.6i nearly perpendicular to the bc plane."]}, "run_times": {"this_property": ["r²SCAN+rVV10 single point with independent-particle optics (8 atoms, 240 k-points, 120-point k-mesh for the optics, 161 bands, k·p interpolation between the k-points): 51 s on 16 vCPUs (AMD EPYC)."]}}